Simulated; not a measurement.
{"formula": "ZnTiF6", "space_group": "R-3", "property": "point defect", "of": {"defect": "O on F's site"}, "method": {"name": "HSE06 supercell at one k-point, with the atoms held where r²SCAN left them after a search in PBEsol, and corrected for its size", "program": "VASP 6.6.1, with our DFT code for the band gap and the permittivities, and pydefect 0.10.1 for the correction"}, "notes": ["Charges from +3 to −1 were calculated, in a supercell of 64 atoms whose images lie 10.3 Å apart. There, at one mean-value k-point, away from Γ, VASP relaxed 19 defect structures with PBEsol, and then, with r²SCAN, the best at each charge that the defect held. A relaxation stops, often at its first step in the second functional, once it is predicted to gain under 4 meV more in the first or 8 meV in the second, and that gain is counted. One that runs out of steps may have up to 50 meV left. The size correction (after Kumagai and Oba) uses a static permittivity of 8.3 to 9.2 by axis.", "The remaining notes are on the crystal's structure and ground state.", "The gap of a halide in r²SCAN is typically 25 to 35% too narrow, by our tests."], "caution": "Some of these results are doubtful; see the notes after them.", "structure": {"cell": {"a": 5.147, "c": 13.513}, "sites": [["Zn", "3a", 0, 0, 0], ["Ti", "3b", 0, 0, 0.5], ["F", "18f", 0.0135, 0.4004, 0.2468]], "relaxed_in": "r²SCAN", "starting_structure": "a calculated one from the Materials Project"}, "values": {"stable_charges": null, "transition_levels": null}, "ground_state": {"method": "r²SCAN", "program": "our DFT code", "energy_above_hull_meV_per_atom": 0, "magnetic_order": "none"}, "notes_on_the_results": {"notes": ["VASP then ran HSE06 on five of the defect's structures and on the perfect cell, with the atoms held. Those are the states that were stable in r²SCAN or might become so, and the hybrid hasn't tested any other charge. The valence-band top is the perfect cell's highest level, moved by r²SCAN's step from its k-point to the true top, and the gap of 6.5 eV is HSE06's by our DFT code.", "Its levels in HSE06 aren't settled, since not every run finished soundly.", "Counting from the valence-band top, the study from r²SCAN's energies, in the same gap, has (+2/+1) at 0.86 eV; (+1/0) at 1.81 eV; (0/−1) at 3.25 eV.", "These further numbers aren't settled. By HSE06's own states, at +2, +1, 0 and −1, (+2/+1) lies 1.17 eV above the valence-band top, (+1/0) lies 1.76 eV above the valence-band top and (0/−1) lies 3.24 eV above the valence-band top.", "The remaining notes are on the crystal's structure and ground state.", "An estimate puts this formula's other structure higher. It rests on a stored DFT result in ABINIT's r²SCAN, shifted by a fit to the scale of our DFT code's r²SCAN. Only the shift depends on a structure that a learned potential relaxed."], "on_the_method": {"known_error": "Only two deep acceptors' levels were checked, which were 0.06 and 0.13 eV deeper than measured."}}, "run_times": {"this_property": ["Our DFT code, r²SCAN single point (8 atoms, 98 k-points): 4 s on 4 vCPUs (AMD EPYC).", "Our DFT code, HSE06 single point (8 atoms, 4×4×4 k-mesh): 8 s on 16 vCPUs (AMD EPYC).", "Our DFT code, r²SCAN single point with band energies (8 atoms, 6×6×6 k-mesh, bands at 4 k-points): 6 s on 4 vCPUs (Intel Xeon).", "Our DFT code, r²SCAN DFPT Γ-point phonons, permittivity and Born charges with their ground state (8 atoms, 98 k-points, further k-points of its own for the field's response): 15 s on 16 vCPUs (AMD EPYC).", "pydefect, finite-size charge corrections, 24 runs: 1 to 4 s each on 4 vCPUs, summing to 55 s.", "Its runs, timed or not, include those on the perfect crystal, and the semilocal search for the defect's structures."]}}